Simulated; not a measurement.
{"formula": "SrPtAl2", "space_group": "Cmcm", "property": "plasma frequency and Fermi velocity", "method": {"name": "r²SCAN", "program": "The DFT code and BoltzTraP2 26.3.1", "known_error": "In our tests on 28 metals, its plasma frequencies missed the measured ones by 13% in the median and were mostly too high, most of all in the magnets Fe and FeSn, at 1.7 and 2.6 times the measured."}, "notes": ["BoltzTraP2 interpolated the bands from 1400 irreducible k-points. The sums over the Fermi surface are at 300 K, without spin–orbit coupling. The plasma frequency is Drude's, unscreened. All electrons are taken to have one mean free path λ, which isn't calculated. Correlations that make electrons heavier are left out."], "values": {"plasma_frequency_eV": 4.29, "rms_fermi_velocity_1e5_m_per_s": 5.98, "resistivity_times_mean_free_path_1e-16_ohm_m2": 17.0, "lowest_plasma_frequency_eV": 3.39, "highest_plasma_frequency_eV": 4.77, "resistivity_times_mean_free_path_along_best_axis_1e-16_ohm_m2": 14.2, "resistivity_times_mean_free_path_along_worst_axis_1e-16_ohm_m2": 22.9}, "structure": {"cell": {"a": 4.23, "b": 11.502, "c": 7.345}, "sites": [["Sr", "4c", 0, 0.0483, 0.25], ["Pt", "4c", 0, 0.7791, 0.25], ["Al", "8f", 0, 0.3193, 0.0609]], "relaxed_in": "r²SCAN", "starting_structure": "a calculated one from the Open Quantum Materials Database"}, "ground_state": {"method": "r²SCAN", "program": "dft", "energy_above_hull_meV_per_atom": 0, "magnetic_order": "none"}, "notes_on_the_results": {"notes": ["The plasma frequency is 4.77 eV along a, 4.57 along c and 3.39 along b, with a root mean square of 4.29. On their own k-mesh, these sums have 0.44 states per eV and atom at the Fermi level.", "The resistivity times λ is 14.2 × 10⁻¹⁶ Ω m² along a, 16.1 along c and 22.9 along b, with a harmonic mean of 17.0."]}, "run_times": {"this_property": ["r²SCAN single point with band energies (8 atoms, 240 k-points, bands at 83 k-points): 12 s on 4 vCPUs (AMD EPYC).", "r²SCAN single point with band energies, 6 runs (8 atoms, 240 k-points): from 10 s (bands at 228 k-points) to 31 s (bands at 1,400 k-points) on 16 vCPUs (AMD EPYC), summing to 96 s.", "BoltzTraP2, band interpolation and Boltzmann transport, 4 runs (8 atoms, 5 bands): from 4 s (83 irreducible k-points) to 14 s (1,400 irreducible k-points) on 4 vCPUs (Intel Xeon), summing to 30 s.", "Together these used 28 vCPU-minutes."]}}